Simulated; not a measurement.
{"step": "Ta(NH2)Cp2* → TaCp2* + NH2*", "abbreviations": {"Cp": "cyclopentadienyl, C5H5"}, "face": "ε-TaN(10-11)", "about": "Part of a network of reactions for the thermal atomic layer deposition of TaN on itself. The slab was cut from the crystal at rev-vdW-DF2's lattice (a = 5.210, c = 2.913 Å), and is 9.2 Å thick, with its lowest 58% of atoms held and N outermost. In rev-vdW-DF2 it had the lowest surface energy of 12 endings with the film's own formula, of 4 low-index faces that aren't polar, each in its smallest cell. In rev-vdW-DF2's tests of this slab with Cl, CO and an adatom, a finer k-mesh than the energies' moved an energy of adsorption by up to 0.02 eV (0.7%), a wider cell (where the site was the same) by 0.006 eV (0.3%), and more held layers by 0.03 eV (1.1%), where the percentages are of those energies' mean size. Vibrations are taken on a rigid slab, so by the reduced mass the stretch of a bond to one of its N, other than H's, can be a quarter or more too low. The film is taken to be this form of the crystal, though it may grow in another, or be amorphous.", "method": "Plane-wave PAW DFT in our DFT code. rev-vdW-DF2 made the structures and vibrations, from starts that learned potentials proposed, and r²SCAN+rVV10, optB88-vdW and RPBE are single points on those structures. optB88-vdW is close kin to rev-vdW-DF2, so their agreement shows little, and RPBE has no dispersion, so it binds large fragments too weakly. A star marks what is adsorbed. Each fragment is alone in its cell on a clean face, where a film that grows is crowded and rough. Energies are electronic, with no zero-point energy unless they say so. The slab is Ta84N84, with its lowest 98 atoms held, in a cell of 1.96 nm² by 27.5 Å, with a dipole correction. Its k-mesh is 2×2 shifted for structures and 2×2 shifted for energies, which are extrapolated from a Gaussian smearing of 0.2 eV. Each energy had a search for lower electronic states. rev-vdW-DF2's also tested for a magnet, and the other methods have spin only where it found one. Wavenumbers are with the slab held still, so by the reduced mass the stretch of a bond to one of its atoms is too low, by up to about half where that atom is much the lighter. Reactants and products are each at their lowest found, and apart, from runs that aren't among those timed here. Atoms count as bonded within 1.22 times the sum of their covalent radii plus 0.1 Å, and hollows of different stacking aren't told apart.", "search": "The learned potential PET-MAD began 18 scans and 40 guesses with the bonds half made, and refined the lowest, which it also tried at 24 other places. Another learned potential climbed from 32 copies of the lowest tops. DFT tried 3 of the lowest paths, and a lower one may exist. Moves between sites and conformers are taken to be faster than the step. One calculator jumped between all these structures, which is the likely cause of any warning on its trajectory's energy.", "known_errors": ["Against 15 barriers of small molecules on Ru, Rh, Ir and NiAl, derived from measurements (three are those of functionals that match molecular beams, one of them RPBE), the mean absolute error was 0.41 eV (46% of the mean size) in rev-vdW-DF2, 0.50 (55%) in r²SCAN+rVV10, 0.35 (39%) in optB88-vdW and 0.16 (18%) in RPBE. On average rev-vdW-DF2 put the 7 from the gas 0.56 eV (77%) too low, the 5 splittings on the surface 0.29 eV (31%) too low and the 3 recombinations 0.28 eV (22%) too high. In rev-vdW-DF2, 29 differences between them of over 0.2 eV (0.87 on average) were 58% off, and 86% had the right sign. So rev-vdW-DF2 missed our pass mark (0.2 eV and 25%, with differences under 50% off and 85% right in sign). RPBE met it. Trends between faces are barely tested. No measured case had a halogen, a precursor or a large ligand, or was on Mo or a silicide.", "In all 26 whole reactions that were checked against tabulated enthalpies (of metal halides, carbonyls and RuO₄), all four methods put the way from the gaseous precursor to the film too far uphill, by a mean 1.6 to 1.9 eV a molecule (47% to 57% of the mean size). Their spread doesn't show this error, and how it's shared among the steps is unknown.", "A random 162 steps were searched again on PET-MAD alone, about three times as hard and from another seed. In rev-vdW-DF2 its top was over 0.1 eV lower (about 14% of a typical barrier) in 24, and that much higher in 11. Only 10 of the lower ones were converged saddles that lead to the products, and those were at most 0.5 eV lower.", "As a test of the program alone, VASP made r²SCAN+rVV10 single points on the same structures for 1099 steps of smaller fragments without spin. Its barriers differed from our DFT code's by a mean 0.004 eV (0.6% of their mean size), and by at most 0.03."], "outcome": "The top is a saddle that was converged on DFT's forces, with a negative curvature along its mode. DFT relaxations from its two sides gave the structures before and after it. Those could stop at 0.05 eV/Å, so either may be a shelf and no true minimum.", "top_above_the_reactants_eV": {"rev-vdW-DF2": 0.48, "r²SCAN+rVV10": 0.47, "optB88-vdW": 0.61, "RPBE": 0.89, "range": "0.42 eV, 69% of their mean size (0.14 eV without RPBE)"}, "reaction_energy_eV": {"rev-vdW-DF2": -1.29, "r²SCAN+rVV10": -1.35, "optB88-vdW": -1.11, "RPBE": -1.03, "range": "0.32 eV, 27% of their mean size (0.24 eV without RPBE)", "signs": "agree"}, "rates": {"about": "By transition-state theory, at kT/h over the highest in free energy of the top and the two sides, with no tunnelling, diffusion or count of equivalent paths. Where two fragments meet, a constant is per site, and is to be multiplied by both coverages. The adsorbate's atoms vibrate harmonically on a rigid slab, with imaginary modes and those under 50 cm⁻¹ raised to that, which understates the entropy of what is loosely bound.", "°C": [200, 300, 400], "forward": {"rev-vdW-DF2_zero_point_change_to_the_top_eV": -0.02, "rev-vdW-DF2_prefactor_over_the_top_at_300_°C_per_s": "1.8e+12", "log10_rate_constant_per_s": {"rev-vdW-DF2": [7.4, 8.3, 8.9], "r²SCAN+rVV10": [7.5, 8.3, 8.9], "optB88-vdW": [6.0, 7.1, 7.9], "RPBE": [3.0, 4.6, 5.8], "range": [4.5, 3.7, 3.1], "range_without_RPBE": [1.5, 1.2, 1.0]}}, "backward": {"rev-vdW-DF2_zero_point_change_to_the_top_eV": -0.11, "rev-vdW-DF2_prefactor_over_the_top_at_300_°C_per_s": "7.5e+12", "log10_rate_constant_per_s": {"rev-vdW-DF2": [-4.9, -1.7, 0.5], "r²SCAN+rVV10": [-5.5, -2.2, 0.1], "optB88-vdW": [-4.3, -1.3, 0.9], "RPBE": [-6.5, -3.1, -0.7], "range": [2.2, 1.8, 1.6], "range_without_RPBE": [1.2, 0.9, 0.8]}}}, "in_rev-vdW-DF2": {"apart": {"Ta(NH2)Cp2*": "Ta to 1 N and 3 Ta; C to 1 Ta (×2); H to 1 Ta (×2); C to 2 Ta; N to 1 Ta", "TaCp2*": "Ta to 2 N and 4 Ta; C to 1 Ta (×2); C to 1 N and 2 Ta; C to 2 Ta (×2)", "NH2*": "N to 2 Ta"}, "along_the_path": {"before": {"eV_against_the_top_on_the_structures_mesh": -0.15, "parting_Ta1–N22_Å": 2.25, "bonded": "Ta to 2 N and 4 Ta; C to 3 Ta; H to 1 Ta; C to 1 Ta (×2); C to 2 Ta; N to 1 Ta"}, "top": {"eV_against_the_top_on_the_structures_mesh": 0.0, "parting_Ta1–N22_Å": 2.83, "bonded": "Ta to 2 N and 4 Ta; C to 3 Ta; H to 1 Ta; C to 1 Ta (×2); C to 2 Ta; N to 1 Ta"}, "after": {"eV_against_the_top_on_the_structures_mesh": -1.38, "parting_Ta1–N22_Å": 4.32, "bonded": "Ta to 2 N and 4 Ta; C to 3 Ta; H to 1 Ta (×2); C to 1 Ta (×2); C to 2 Ta; N to 2 Ta"}}, "at_the_top": {"bonds_to_the_slab_Å": {"Ta1–N(s)": [2.15, 2.18], "Ta1–Ta(s)": [2.84, 3.22, 3.3, 3.53], "C2–Ta(s)": [2.49, 2.56, 2.71], "H3–Ta(s)": [2.21], "C4–Ta(s)": [2.24], "C8–Ta(s)": [2.3], "C10–Ta(s)": [2.36, 2.44], "N22–Ta(s)": [2.13]}, "own_bonds_Å": {"C2–C4": 1.46, "Ta1–C6": 2.23, "C4–C6": 1.49, "Ta1–C8": 2.58, "C6–C8": 1.5, "C2–C10": 1.52, "C8–C10": 1.56, "Ta1–C12": 2.42, "Ta1–C14": 2.48, "C12–C14": 1.42, "Ta1–C16": 2.51, "C14–C16": 1.43, "Ta1–C18": 2.48, "C16–C18": 1.41, "Ta1–C20": 2.4, "C12–C20": 1.43, "C18–C20": 1.43}, "bader_charge_e": -0.91, "bader_charges_e": {"Ta1": 1.81, "C2": -0.38, "C4": -0.25, "C6": -0.22, "C8": -0.45, "C10": -0.42, "C12": -0.14, "C14": -0.2, "C16": -0.1, "C18": -0.09, "C20": -0.18, "N22": -1.25}, "work_function_eV": {"clean": 4.27, "with_it": 3.63}, "d_band_centre_of_the_bonded_atoms_when_clean_eV": 0.94, "largest_move_of_a_slab_atom_Å": 0.23, "wavenumbers_cm-1": "137i 80 85 111 122 141 161 207 221 251 259 280 288 302 330 381 415 461 549 556 565 584 591 605 630 677 689 761 765 779 782 815 820 843 850 880 885 897 904 921 974 986 999 1019 1036 1044 1056 1060 1117 1141 1173 1208 1229 1247 1296 1349 1358 1406 1422 1497 2614 2837 2959 2998 3009 3039 3126 3134 3162 3165 3355 3450", "structure_Å": "Ta1 0.00 0.00 1.21; C2 4.05 -0.67 0.91; H3 5.04 -1.00 1.35; C4 2.89 -1.38 1.44; H5 3.05 -2.38 1.87; C6 1.98 -0.43 2.13; H7 1.96 -0.52 3.22; C8 2.36 0.94 1.64; H9 2.30 1.75 2.38; C10 3.77 0.83 0.98; H11 4.53 1.44 1.49; C12 -1.89 0.54 2.61; H13 -2.44 1.47 2.48; C14 -2.26 -0.68 1.98; H15 -3.24 -0.92 1.53; C16 -1.37 -1.69 2.46; H17 -1.39 -2.73 2.16; C18 -0.48 -1.10 3.38; H19 0.31 -1.63 3.91; C20 -0.77 0.29 3.46; H21 -0.26 1.02 4.09; N22 -0.59 2.77 1.16; H23 0.28 3.25 1.39; H24 -1.25 2.88 1.93; Ta(s) -0.82 -1.03 -1.31; Ta(s) 2.46 -1.62 -0.74; Ta(s) -1.23 2.20 -0.80; N(s) 0.27 0.79 -0.81; Ta(s) 2.19 1.80 -0.48; N(s) 0.51 -1.81 0.16; Ta(s) 4.88 0.83 -1.20; Ta(s) 5.78 -1.87 -0.54"}}, "notes": ["Whatever has over nine atoms other than H is in a wider cell than the rest. Each energy is taken against its own cell's clean slab."], "run_times": ["a search for a fragment's poses with the learned potential PET-MAD (192 atoms): 2,081 s on 16 vCPUs (AMD EPYC).", "a search for a step's saddles with the learned potential PET-MAD (192 atoms): 1,761 s on 16 vCPUs (Intel Xeon).", "rev-vdW-DF2 search for a saddle and its ends in our DFT code, with the learned potential PET-MAD choosing the steps (192 atoms): 5,754 s on 16 vCPUs (AMD EPYC).", "rev-vdW-DF2 relaxation of a slab in our DFT code (168 atoms): 202 s on 16 vCPUs (Intel Xeon).", "a run of our DFT code that needed more memory, 2 runs (168 to 192 atoms): 312 to 471 s each on 16 vCPUs (AMD EPYC).", "rev-vdW-DF2 single point on a slab in our DFT code, with a search for lower electronic states, 2 runs (168 to 192 atoms): 511 to 890 s each on 32 vCPUs (AMD EPYC).", "r²SCAN+rVV10 single point on a slab in our DFT code, with a search for lower electronic states, 2 runs (168 to 192 atoms): 489 to 1,000 s each on 16 vCPUs (AMD EPYC, Intel Xeon).", "optB88-vdW single point on a slab in our DFT code, with a search for lower electronic states, 2 runs (168 to 192 atoms): 496 to 820 s each on 16 vCPUs (Intel Xeon).", "RPBE single point on a slab in our DFT code, with a search for lower electronic states, 2 runs (168 to 192 atoms): 242 to 431 s each on 16 vCPUs (Intel Xeon).", "rev-vdW-DF2 single point on a slab in our DFT code, with a search for lower electronic states (168 atoms): 192 s on 16 vCPUs (AMD EPYC).", "searches for saddles and their ends with a learned potential, and not DFT (192 atoms): 30 s on one shared H100.", "rev-vdW-DF2 force constants of an adsorbate by finite differences in our DFT code, 4 runs (192 atoms): 4,382 to 13,556 s each on 16 vCPUs (AMD EPYC, Intel Xeon)."]}